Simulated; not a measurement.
{"formula": "Y4BiSe3", "space_group": "Cmmm", "property": "optical response and colour of a metal", "method": {"name": "r²SCAN+rVV10", "program": "dft", "known_error": "In our tests on 21 metals, its reflectance near 633 nm missed the measured one by 4 percentage points in the median, but by 19 to 28 in copper, TiN and AuAl₂, and in an earlier test by 38 in VN."}, "notes": ["The spectrum is that of independent particles, without local fields or spin–orbit coupling. The free electrons' damping isn't calculated, but taken as 0.1 eV. The transitions between bands are smeared by 0.1 eV, and their lifetimes, which would smooth peaks and dips, are left out.", "A reflectance is a flat surface's at normal incidence, and the colour is that of its mirror reflection in daylight. They and ε are means over polarisations. The film is free-standing and has that mean ε, and the sunlight is AM1.5G. The sphere is far smaller than the wavelength, and a value for a range is a mean over photon energy. The dip is the lowest clear local minimum from 390 to 750 nm, and its place is only rough.", "The lowest plasmon is taken as the first energy at which ε₁ rises through zero with an ε₂ under 2, or under 5 if that zero is sharp. The strongest peak of energy loss can lie far higher. Over 8 eV ε₁ often grazes zero, so the plasmon can be many eV wide, and another zero could have counted. Its energy hasn't been tested against measurement."], "values": {"unscreened_plasma_energy_of_free_electrons_eV": 3.62, "least_unscreened_plasma_energy_over_polarisations_eV": 3.26, "polarisation_of_plasmon_and_onset": "along c", "lowest_plasmon_eV": 15.53, "interband_onset_eV": null, "reflectance_percent": {"450 nm": 27, "550 nm": 24, "633 nm": 31, "650 nm": 32}, "permittivity_at_633_nm": {"ε1": 0.86, "ε2": 5.7}, "dip_in_reflectance": {"wavelength_nm": 510, "reflectance_percent": 22}, "interband_ε2": {"0.5 eV": 53, "0.75 eV": 27, "1 eV": 18, "1.25 eV": 11, "1.5 eV": 6.3, "2 eV": 5.6, "3 eV": 6.7, "5 eV": 7.7}, "colour_CIELAB": {"L*": 58, "a*": 10, "b*": -2, "C*": 10}, "sunlight_absorbed_by_an_opaque_piece_percent": 52, "daylight_through_a_10_nm_film_percent": 60, "width_of_hyperbolic_range_eV": 0.0, "absorption_of_a_small_sphere_in_water_um2_per_um3": {"400 to 700 nm": 20, "700 to 1350 nm": 15}, "mean_interband_ε2_from_800_to_2500_nm": 20}, "structure": {"cell": {"a": 8.353, "b": 11.767, "c": 4.149}, "sites": [["Y", "4g", 0.2307, 0, 0], ["Y", "4j", 0, 0.2409, 0.5], ["Bi", "2c", 0.5, 0, 0.5], ["Se", "2d", 0, 0, 0.5], ["Se", "4e", 0.25, 0.25, 0]], "relaxed_in": "r²SCAN+rVV10", "starting_structure": "a calculated one from the Alexandria database"}, "ground_state": {"method": "r²SCAN+rVV10", "program": "dft", "energy_above_hull_meV_per_atom": 24, "magnetic_order": "none"}, "notes_on_the_results": {"notes": ["The free electrons' plasma energy is 3.62 eV (3.3 along a, 3.8 along b and 3.8 along c). The plasmon is given for light polarised along c, where the crystal conducts best. That polarisation's ε₁ first rises through zero at 1.96 eV, but with an ε₂ of 4.2 that is too damped to count as a plasmon. With such a loss a zero counts only if its width is under a fifth of its energy, and this one's width is 1.13 eV. The lowest zero that is sharp, or has little loss, is the plasmon at 15.53 eV.", "Up to 8 eV, the mean ε₂ of the transitions between bands has a local peak of 7.7 at 5.1 eV. For light polarised along c, the ε₂ of the transitions between bands is already over 1 at 0.3 eV, the lowest energy that is looked at, so no onset is given. A clear window, in which it stays under 1 just above the plasmon, is looked for only where the plasmon lies under 5 eV.", "At 633 nm, by axis, ε is 2.7 + 8.0i along a, −0.13 + 5.0i along b and −0.01 + 4.2i along c. Depending on the polarisation, it reflects 33% along a, 31% along b and 29% along c, a contrast of 5 points by the unrounded values.", "Between 0.5 and 5 eV, a small sphere of it in water absorbs with its most prominent peak at 1.72 eV, where its cross-section for each volume is 31 μm² per μm³ and ε is −2.9 + 4.4i for the polarisation that absorbs most. By 5 eV that cross-section has risen further, to 39. The sphere's plasmon needs ε₁ near −3.5 and a small ε₂.", "From 1.67 eV to 1.97 eV, ε₁ is negative for one polarisation and positive for another, and that is the widest of several such stretches. But to count as hyperbolic it has to be larger in size than ε₂ in both, and no such range is 0.05 eV wide. Within that stretch it comes nearest at 1.81 eV, where ε is 2.4 + 6.5i along a, −1.8 + 5.3i along b and −1.6 + 4.2i along c."]}, "run_times": {"this_property": ["r²SCAN+rVV10 single point with independent-particle optics (8 atoms, 324 k-points, 132 bands, k·p interpolation between the k-points): 1.9 min on 4 vCPUs (AMD EPYC)."]}}